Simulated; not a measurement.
{"formula": "CuAu4", "space_group": "C2/m", "property": "Bader charges", "method": {"name": "r²SCAN, with Bader's analysis of the density", "program": "our DFT code", "known_error": "In our tests on over 100 crystals, our DFT code's and VASP's mean charges of an element differed by 0.01 e in the median, and by about 0.3 e at most, in perchlorates, where our DFT code's match a calculation with all the electrons."}, "notes": ["A Bader charge is not an oxidation state: in a salt it's usually smaller, and in an alloy it also counts how the atoms share the space.", "Our own script averages the atoms' charges, and gives any maximum of the density on a bond between two like atoms of a non-metal or metalloid to those atoms.", "Electrons between the atoms, as in an electride, count as an atom's unless the density has a maximum there.", "The values leave out spin–orbit coupling."], "caution": "The crystal's structure or ground state is in some doubt; see the notes after the results.", "structure": {"cell": {"a": 10.105, "b": 2.875, "c": 7.253, "beta": 128.75}, "sites": [["Cu", "2a", 0, 0, 0], ["Au", "4i", 0.2182, 0, 0.8049], ["Au", "4i", 0.4121, 0, 0.6277]], "relaxed_in": "r²SCAN", "starting_structure": "a calculated one from the Alexandria database"}, "values": {"mean_charges_e": {"Cu": 0.4, "Au": -0.1}, "mean_basin_volumes_Å3": {"Cu": 10.9, "Au": 17.8}}, "ground_state": {"method": "r²SCAN", "program": "our DFT code", "energy_above_hull_meV_per_atom": 16, "magnetic_order": "none"}, "notes_on_the_results": {"notes": ["The remaining notes are on the crystal's structure and ground state.", "Another structure of this formula, one from Alexandria in space group I4/mmm, lies 14 meV per atom below the crystal."]}, "run_times": {"this_property": ["Our DFT code, r²SCAN single point with Bader charges (5 atoms, 1,152 k-points): 37 s on 4 vCPUs (Intel Xeon)."]}}